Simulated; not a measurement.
{"formula": "ZrSe3", "space_group": "P2_1/m", "property": "relaxed structure and formation energy", "method": {"name": "r²SCAN+rVV10", "program": "dft", "known_error": "On layered crystals in our tests, it missed measured formation enthalpies by 0.08 eV per atom and volumes by 1.9% on average. Its competing phases and elements may have used one too. Put on one zero, their energies agreed within 0.13 meV per atom in nine of ten, but about one magnetic run in fifty ended in another state."}, "notes": ["A learned potential took the relaxation's first steps, and DFT finished it. No distortion of lower symmetry was looked for, except any that an order of spins or orbitals brings, so the crystal may be unstable against one.", "The hull is built from a list of measured and predicted phases of these elements, in the same method. Most of those were relaxed by a learned potential and then loosely by DFT, which in a few left the potential's cell as it was.", "In our tests the cohesive energies of 22 transition metals missed by 0.4 eV per atom on average, and a compound carries its elements' errors in proportion.", "A label such as Se1 counts that element's sites, in the structure's order.", "The formation energy is relative to ω-Zr (lower in r²SCAN+rVV10 than its usual form) and trigonal Se.", "Our list of phases has no other structure of this formula, so none was compared."], "caution": "Some of these results are doubtful; see the notes after them.", "structure": {"cell": {"a": 5.438, "b": 3.762, "c": 9.494, "beta": 97.56}, "sites": [["Zr", "2e", 0.2144, 0.25, 0.3435], ["Se", "2e", 0.0446, 0.25, 0.8267], ["Se", "2e", 0.6141, 0.25, 0.8326], ["Se", "2e", 0.737, 0.25, 0.4456]], "relaxed_in": "r²SCAN+rVV10", "before_relaxation": {"source": "a measured one from the Crystallography Open Database", "space_group": "P2_1/m", "cell": {"a": 5.41, "b": 3.77, "c": 9.45, "beta": 97.5}, "sites": [["Zr", "2e", 0.215, 0.25, 0.343], ["Se", "2e", 0.045, 0.25, 0.825], ["Se", "2e", 0.612, 0.25, 0.831], ["Se", "2e", 0.736, 0.25, 0.447]]}}, "values": {"formation_energy_eV_per_atom": -1.243, "energy_above_hull_meV_per_atom": 0, "cohesive_energy_eV_per_atom": 4.76, "band_gap_eV": 0.61, "gap_is_direct": false, "least_direct_gap_eV": 0.9, "density_g_per_cm3": 5.66, "volume_Å3_per_atom": 24.07, "magnetic_order": "none", "dimensions_of_bonding": 2, "is_polar": false, "nearest_neighbours_Å": {"Se–Se": 2.35, "Zr–Se": 2.73}, "neighbours": {"Zr": "8 Se at 2.73 to 2.89 Å", "Se1": "1 Se at 2.35 Å and 2 Zr at 2.74 Å", "Se2": "1 Se at 2.35 Å and 2 Zr at 2.76 Å", "Se3": "4 Zr (2 at 2.73, 1 at 2.88 and 1 at 2.89 Å)"}, "shortest_distances_of_other_pairs_Å": {"Zr–Zr": 3.76}, "lowest_mixture_of_other_formulas": [{"formula": "ZrSe2", "space_group": "P-3m1", "share_of_atoms": 0.5, "formation_energy_eV_per_atom": -1.57, "structure_is_from": "the Materials Project"}, {"formula": "ZrSe5", "space_group": "Cmcm", "share_of_atoms": 0.5, "formation_energy_eV_per_atom": -0.792, "structure_is_by_analogy": true}], "energy_above_that_mixture_meV_per_atom": -62}, "measured": ["Measured at an unlisted temperature: a = 5.410 Å, b = 3.770 Å, c = 9.450 Å and β = 97.50° (Naturwissenschaften 45, 416, 1958; COD 1538873). The relaxed volume is 0.8% larger. In the measured cell, the relaxed fractional coordinates put every atom within 0.02 Å of its measured place.", "The measured optical gap is 1.1 eV, for indirect transitions, at room temperature, from a Tauc plot of absorption, on a single crystal, taken here to be of the form with space group P2_1/m (Patel et al., Bulletin of Materials Science, 2005).", "The measured highest Raman-active phonon that isn't an LO mode is 302 cm⁻¹, at 300 K, by Raman scattering (Xu et al., Micromachines, 2022).", "Measured: optical gap 1.25 eV (ZrSe3 type).", "Measured: optical gap 1.2 eV (ZrSe3 type, optical absorption).", "Measured: volume 23.89 Å³/atom (diffraction).", "Measured: volume 23.74 Å³/atom (diffraction)."], "notes_on_the_results": {"notes": ["With a gap as narrow as this crystal's, r²SCAN+rVV10 can put the wrong valley lowest, as it does in Ge.", "Through its 8 Se, Zr shares faces with 2 Zr, edges with 4 Zr, and corners with 2 Zr.", "The strongest bonds, judged by their lengths, form layers, and the shortest contact between those is Se–Se at 3.88 Å.", "No moments survive from a start with parallel spins.", "The band gap is indirect, from a point near k = (0.1, 0, −0.01) to the zone-boundary point k = (0.5, 0, 0). The least direct gap lies at the zone-boundary point k = (0.5, 0, 0). Here k is in the reciprocal axes of the conventional cell.", "At its size, the gap in r²SCAN+rVV10 is typically 20 to 40% too narrow, by our tests, and can be under half the real one."]}, "run_times": {"relaxation_and_ground_state": ["r²SCAN+rVV10 single point, 2 runs (8 atoms): 15 s (48 k-points, spin-polarised) and 30 s (256 k-points) on 4 vCPUs (Intel Xeon).", "r²SCAN+rVV10 relaxation, 2 runs (8 atoms): 8 s (210 k-points, 4 steps) and 18 s (96 k-points, 8 steps) on 16 vCPUs.", "r²SCAN+rVV10 single point with band energies (8 atoms, 120 k-points, bands at 191 k-points): 10 s on 16 vCPUs (Intel Xeon).", "r²SCAN+rVV10 single point with band energies, 3 runs (8 atoms, 120 k-points): from 14 s (bands at 11 k-points) to 23 s (bands at 29 k-points) on 4 vCPUs (Intel Xeon), summing to 54 s.", "Together these used 16 vCPU-minutes."]}}